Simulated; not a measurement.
{"formula": "Pb0.622Ge0.378Se", "space_group": "Fm-3m", "property": "random alloy", "of": {"alloy": "Pb1-xGexSe", "x": 0.378}, "method": {"name": "r²SCAN+rVV10 on a special quasirandom cell of 90 atoms, at 0 K and without the entropy of mixing; the gap is HSE06's without spin–orbit coupling, self-consistent on one k-point, plus what a dense mesh adds in the end members, and with degenerate band edges averaged", "program": "The DFT code, and icet 4.0 for the arrangement", "known_error": "In our tests on 56 compounds of Tl, Pb or Bi, HSE06 without spin–orbit coupling missed the measured gap by 0.5 eV on average, and was usually too wide."}, "notes": ["The distances are means over each shared site's 6 nearest atoms in the structure that is given, and leave out any bond that the cell has formed since.", "The formation energy is relative to fcc Pb, diamond Ge and trigonal Se."], "caution": "Some of these results are doubtful; see the notes after them.", "values": {"band_gap_eV": 1.08, "band_gap_with_spin_orbit_eV": 0.82, "gap_type": "direct", "valence_top_at": "L", "conduction_bottom_at": "L", "bowing_at_this_x_eV": null, "end_members_gaps_in_this_structure_eV": {"PbSe": 0.72}, "mixing_energy_meV_per_atom": 20.0, "interaction_parameter_eV_per_shared_site": 0.171, "formation_energy_eV_per_atom": -0.459, "density_g_per_cm3": 7.18, "volume_Å3_per_atom": 27.21, "volume_above_vegards_law_percent": 4.2, "mean_lengths_of_the_given_structures_bonds_Å": {"Pb–Se": 3.06, "Ge–Se": 2.95}}, "structure": {"cell": {"a": 6.016}, "sites": [[{"Pb": 0.622, "Ge": 0.378}, "4a", 0, 0, 0], ["Se", "4b", 0.5, 0.5, 0.5]], "relaxed_in": "r²SCAN+rVV10", "starting_structure": "one between the relaxed PbSe and GeSe, both begun in the structure of PbSe, which is a measured one from the Crystallography Open Database"}, "ground_state": {"method": "r²SCAN+rVV10", "program": "dft", "energy_above_hull_meV_per_atom": 50}, "notes_on_the_results": {"notes": ["The cell didn't keep the structure that is given, since the atoms of one kind of site moved 0.12 Å together, so its values are those of a distorted form.", "The gap with spin–orbit coupling is HSE06's, less the 0.26 eV that the coupling takes from r²SCAN+rVV10's gap in this cell.", "The bowing has no value, since GeSe has no gap in this structure.", "By a learned potential, GeSe would distort in this structure and gain 25 meV per atom. Its energy and volume leave that out, while the alloy's cell was free to distort, so the mixing energy may be too low, and the departure from Vegard's law may be the distortion's.", "Among measured and predicted phases the hull is of Pb2Ge2Se5 (P2_1/c), PbSe (Fm-3m) and Ge, and lies 30 meV per atom below the end members in this structure, from which the mixing energy is taken.", "The structure is the supercell's average, in PbSe's symmetry, and the atoms lie up to 0.43 Å from its sites. A learned potential took the relaxation's first steps, and DFT finished it."]}, "run_times": {"this_property": ["r²SCAN+rVV10 single point, 4 runs (2 atoms): from 3 s (6×6×6 k-mesh, spin-polarised) to 8 s (360 k-points) on 4 vCPUs (AMD EPYC), summing to 17 s.", "r²SCAN+rVV10 relaxation (2 atoms, 7×7×7 k-mesh, 4 steps): 10 s on 4 vCPUs (AMD EPYC 7R43).", "r²SCAN+rVV10 single point with band energies, 2 runs (2 atoms, 7×7×7 k-mesh): 3 s (bands at 73 k-points) and 3 s (bands at 3 k-points) on 4 vCPUs (Intel Xeon 6975P-C).", "r²SCAN+rVV10+SOC single point with band energies (2 atoms, 6×6×6 k-mesh, bands at 6 k-points): 4 s on 4 vCPUs (AMD EPYC 9R45).", "r²SCAN+rVV10+SOC single point with density of states (2 atoms, 13×13×13 k-mesh): 9 s on 4 vCPUs (AMD EPYC).", "The learned potential PET-MAD, first guess at the structure, which DFT may not use (2 atoms): 14 s on 4 vCPUs (Intel Xeon).", "r²SCAN+rVV10 single point, 3 runs (2 atoms): from 4 s (1,024 k-points) to 7 s (360 k-points) on 4 vCPUs (AMD EPYC), summing to 17 s.", "r²SCAN+rVV10 relaxation, 2 runs (2 atoms, 4 steps): 10 s (2,000 k-points) and 11 s (17×17×17 k-mesh) on 4 vCPUs (AMD EPYC).", "r²SCAN+rVV10 relaxation (90 atoms, 2×2×2 k-mesh, 12 steps): 6.9 min on 16 vCPUs (AMD EPYC).", "r²SCAN+rVV10 single point with band energies, 7 runs (2 atoms): from 5 s (8×8×8 k-mesh, bands at 110 k-points) to 7 s (8×8×8 k-mesh, bands at 519 k-points) on 4 vCPUs (AMD EPYC), summing to 39 s.", "r²SCAN+rVV10 single point with band energies (90 atoms, 1 k-point, bands at 4 k-points): 41 s on 16 vCPUs (AMD EPYC).", "The learned potential PET-MAD, relaxations of the shaken end members, with the choice of their supercell (90 atoms): 2.1 min on 4 vCPUs (AMD EPYC).", "HSE06 single point with band energies, 3 runs (2 atoms, bands at 2 k-points): from 7 s (6×6×6 k-mesh) to 10 s (45 k-points) on 16 vCPUs (AMD EPYC), summing to 25 s.", "icet and the learned potential PET-MAD, search for a special quasirandom structure, and its relaxation to start DFT from (90 atoms): 81 s on 4 vCPUs (Intel Xeon).", "r²SCAN+rVV10+SOC single point with band energies (2 atoms, 45 k-points, bands at 2 k-points): 9 s on 4 vCPUs (AMD EPYC).", "r²SCAN+rVV10+SOC single point with band energies (90 atoms, 1 k-point, bands at 1 k-point): 2.2 min on 16 vCPUs (AMD EPYC).", "HSE06 single point with unfolded bands (90 atoms, 1 k-point, bands at 1 k-point): 27 min on 32 vCPUs (AMD EPYC).", "Together these used 17 vCPU-hours.", "Of these, the runs added for a random alloy's supercell (methods run: r²SCAN+rVV10, a learned potential, HSE06, r²SCAN+rVV10+SOC) used 17 vCPU-hours.", "A calculation may also rest on runs that weren't added for it.", "Its runs, timed or not, include those on its pure end members."]}}